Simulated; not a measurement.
{"material": "amorphous Si₆₄H₂₇N₉ at 2.388 g/cm³", "nominal_atomic_percent": {"H": 27.0, "N": 9.0, "Si": 64.0}, "how_its_cells_were_made": "Learned potentials (NEPs) cooled 6 melts of about 122 atoms (starting temperature 2600 to 2900 K) at 5.7 to 26 K/ps, at the stated density. Of several coolings of each, the amorphous one of lowest energy was annealed by the learned potential PET-MAD. The amorphous ones were 6 from NEP89. VASP, in r²SCAN+rVV10 without spin, then relaxed each glass's atoms at 0 K. Springs hindered gas molecules from forming while it was hot. The density is an input. So fast a quench leaves far more dangling bonds than a real film has, and the composition may really crystallise or unmix.", "cells": 6, "density": {"method": "It's an input.", "g_per_cm3": 2.39}, "pressure": {"method": "The static pressure at that density, in r²SCAN+rVV10 by our DFT code.", "known_error": "It was within 1.5 GPa of VASP's in 19 films. It depends on the quench, and isn't a prediction of a deposited film's stress.", "gpa": 6.1}, "thermal_conductivity": {"method": "Calculated by the harmonic theory of Allen and Feldman, in r²SCAN+rVV10 without spin, by our plane-wave PAW DFT code. That relaxed each cell's atoms again at its volume, to 0.003 eV/Å, and found its force constants by perturbation theory, at 500 eV and the k-point (¼, ¼, ¼). They were interpolated to 4×4×4 wavevectors, with the long-ranged forces of the Born charges. Those forces are left out in cells 2, 3, 4, 5 and 6, where the filled and empty levels at that k-point, which may be a defect's, lie within 0.5 eV, and the levels there are smeared by 0.05 eV. A mode's diffusivity sums its couplings to the others by the heat flux, and we gave that sum's delta function a Gaussian's standard deviation of 1.2 meV, which is four spacings of the lower half of the modes. The modes have Bose–Einstein statistics, and the structure is frozen at every temperature. Anharmonicity, the long free paths of sound waves, any electrons' heat and a film's interfaces are left out.", "known_error": "It failed its check, and can read far too low. For 17 films of silicon nitride, silicon and carbon at room temperature, it gave a median 0.7 of the measured value, and 0.4 to 1.0 for eight in ten. It told them apart no better than one constant does. Hydrogenated silicon came out at a third of the measured value, and a bulk diamond-like carbon at under a tenth. Three carbon films read 0.8 to 1.5 at room temperature, and 0.4 to 0.9 at 100 K.", "numerical_tests": "In tests on ten networks' cells, more k-points moved the value at 300 K by 1% or less, and the Born charges' forces by up to 3%. Twice the atoms raised silicon's by 11%. VASP's force constants, with our own sum, agreed within about 1% in one cell.", "cautions": ["Some of these results are doubtful; see the notes after them."], "at_300_k_w_per_m_k": 0.631, "its_standard_error_over_the_cells": 0.01, "by_cell_at_300_k_w_per_m_k": {"1": 0.644, "2": 0.612, "3": 0.692, "4": 0.612, "5": 0.616, "6": 0.611}, "thermal_diffusivity_at_300_k_mm2_per_s": 0.326, "by_temperature_w_per_m_k": {"100 K": 0.37, "150 K": 0.486, "200 K": 0.556, "250 K": 0.601, "300 K": 0.631, "400 K": 0.666, "500 K": 0.685, "600 K": 0.696}, "notes_on_the_results": {"cautions": ["In cells 1, 2, 3, 4 and 5, halving or doubling the Gaussian changes the value at 100 K by 11 to 14%."]}}, "minimum_thermal_conductivity": {"method": "Cahill and Pohl's formula, for comparison, with the speeds of sound from Voigt's averages of VASP's r²SCAN+rVV10 elastic constants. For those a learned potential proposed how the ions follow a strain.", "known_error": "For 17 films, the value at 300 K was a median 0.75 of the measured one, and 0.55 to 1.5 for eight in ten. It told them apart no better than one constant does.", "longitudinal_and_transverse_speeds_km_per_s": [7.55, 4.18], "at_300_k_w_per_m_k": 1.2, "at_high_temperature_w_per_m_k": 1.6}, "thermodynamics": {"method": "Our harmonic sums over the same r²SCAN+rVV10 modes of our DFT code, at constant volume.", "known_error": "They weren't checked against measurements. They leave out anharmonicity, expansion, the glass transition and the configurational entropy.", "heat_capacity_j_per_g_k": {"100 K": 0.297, "150 K": 0.468, "200 K": 0.611, "250 K": 0.724, "300 K": 0.811, "400 K": 0.93, "500 K": 1.01, "600 K": 1.06}, "vibrational_entropy_at_300_k_j_per_k_and_mole_of_atoms": 15.1, "zero_point_energy_mev_per_atom": 110.0}, "vibrations": {"method": "Our sums over the same harmonic r²SCAN+rVV10 modes and Allen–Feldman diffusivities of our DFT code, with the cells pooled. A participation ratio is 1 where all atoms share a mode's energy equally.", "known_error": "They weren't checked against measurements. In four cells of various glasses, VASP's wavenumbers agreed within about 5 cm⁻¹ (root mean square). So small a cell describes the lowest band poorly, and overstates a localised mode's participation ratio.", "columns": ["per cent of the modes", "their mean diffusivity in mm²/s", "per cent of the conductivity at 300 K", "their mean participation ratio at Γ", "per cent of the infrared intensity at Γ, by the Born charges of cell 1"], "by_wavenumber_per_cm": {"0 to 200": [22.1, 0.583, 60.4, 0.38, 1.8], "200 to 400": [21.0, 0.323, 27.9, 0.34, 4.3], "400 to 600": [27.3, 0.121, 10.5, 0.25, 10.9], "600 to 800": [10.5, 0.037, 0.8, 0.06, 26.7], "800 to 1000": [8.1, 0.037, 0.4, 0.08, 26.7], "1000 to 1200": [1.9, 0.008, 0.0, 0.03, 6.3], "1200 to 1400": [0.2, 0.0, 0.0, 0.01, 0.3], "1400 to 1600": [0.2, 0.0, 0.0, 0.01, 0.0], "1800 to 2000": [0.3, 0.003, 0.0, 0.01, 3.7], "2000 to 2200": [4.6, 0.003, 0.0, 0.01, 12.4], "2200 to 2400": [3.3, 0.002, 0.0, 0.01, 5.7], "3200 to 3400": [0.1, 0.0, 0.0, 0.01, 0.1], "3400 to 3600": [0.3, 0.0, 0.0, 0.01, 1.1]}}, "run_times": ["r²SCAN+rVV10 relaxation, perturbation theory with a field and Allen–Feldman sums in our DFT code (122 atoms): 1,733 s on 16 vCPUs (AMD EPYC).", "r²SCAN+rVV10 relaxation, perturbation theory and Allen–Feldman sums in our DFT code, 5 runs (122 to 123 atoms): 1,292 to 1,745 s each on 16 vCPUs (AMD EPYC)."]}